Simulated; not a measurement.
{"formula": "Na3Li3MgCl8", "space_group": "R-3m", "property": "electric field gradients and quadrupole couplings", "method": {"name": "r²SCAN", "program": "dft", "known_error": "In our tests on 74 crystals, 83 quadrupole couplings of various elements lay typically 10% from the measured ones, and within 25% four times in five, though small ones can be far off."}, "notes": ["The gradients are for atoms at rest. Vzz is the tensor's principal value of largest size. A coupling is the size of eQVzz/h, for the isotope's tabulated quadrupole moment Q (Stone, IAEA, INDC(NDS)-0833, 2021). A site's number counts its element's sites in the structure's order.", "The remaining notes are on the crystal's structure and ground state.", "The gap of a halide in r²SCAN is typically 25 to 35% too narrow, by our tests."], "structure": {"cell": {"a": 7.467, "c": 19.074}, "sites": [["Na", "9d", 0.5, 0, 0.5], ["Li", "9e", 0.5, 0, 0], ["Mg", "3a", 0, 0, 0], ["Cl", "6c", 0, 0, 0.2571], ["Cl", "18h", 0.1612, 0.8388, 0.0736]], "relaxed_in": "r²SCAN", "starting_structure": "a calculated one from the Alexandria database"}, "values": {"sites": {"Na": {"Vzz_1e21_V_per_m2": -0.34, "asymmetry": 0.01, "isotope": "23Na", "quadrupole_coupling_size_MHz": 0.864, "highest_NQR_line_MHz": 0.432}, "Li": {"Vzz_1e21_V_per_m2": 0.012, "asymmetry": 0.32, "isotope": "7Li", "quadrupole_coupling_size_MHz": 0.011, "highest_NQR_line_MHz": 0.006}, "Mg": {"Vzz_1e21_V_per_m2": 0.162, "asymmetry": 0.0, "isotope": "25Mg", "quadrupole_coupling_size_MHz": 0.777, "highest_NQR_line_MHz": 0.233}, "Cl1": {"Vzz_1e21_V_per_m2": 0.73, "asymmetry": 0.0, "Vzz_axis": "along c", "isotope": "35Cl", "quadrupole_coupling_size_MHz": 1.45, "highest_NQR_line_MHz": 0.723}, "Cl2": {"Vzz_1e21_V_per_m2": 1.49, "asymmetry": 0.46, "Vzz_axis": "towards a neighbouring Mg", "isotope": "35Cl", "quadrupole_coupling_size_MHz": 2.94, "highest_NQR_line_MHz": 1.52}}}, "ground_state": {"method": "r²SCAN", "program": "dft", "energy_above_hull_meV_per_atom": 8, "magnetic_order": "none"}, "notes_on_the_results": {"notes": ["By Löwdin's projections, Cl1's p orbital along the axis of Vzz holds 1.92 electrons, and the two across it 1.93 each on average; Cl2's p orbital along the axis of Vzz holds 1.91 electrons, and the two across it 1.93 each on average. These counts move charge from anions to cations, so they compare only between sites with like neighbours, and to about 0.03 electron. In our tests an imbalance of under 0.2 electron followed the gradient poorly."]}, "run_times": {"this_property": ["r²SCAN single point with electric field gradients (15 atoms, 5×5×5 k-mesh): 6 s on 4 vCPUs (AMD EPYC).", "r²SCAN single point (15 atoms, 5×5×5 k-mesh): 12 s on 4 vCPUs (Intel Xeon).", "Together these used 72 vCPU-seconds."]}}